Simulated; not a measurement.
{"formula": "Na2Cu2USe4", "space_group": "C2/m", "property": "altermagnetism and spin splitting", "method": {"name": "r²SCAN", "program": "dft", "known_error": "Its classing of a given order agreed with a second analysis for all 137 antiferromagnets in our tests, so it is as sure as the calculated order and structure."}, "notes": ["The values leave out spin–orbit coupling.", "The remaining notes are on the crystal's structure and ground state.", "A partly filled 5f shell has several states in r²SCAN, and a calculation can end in one that is up to 0.1 eV per atom above the lowest, with another gap and another ranking of the magnetic orders.", "The moments on uranium are the spins alone, without the orbital moment, which opposes the spin and is usually as large or larger. The real moments on uranium, and their order, may be quite different, or they may vanish.", "r²SCAN puts the filled 5f levels of uranium too high and the empty ones too low, so the real gap may be much wider than r²SCAN's.", "r²SCAN can choose the wrong magnetic order, or give one to a crystal that really has none."], "values": {"is_altermagnet": false, "largest_spin_moment_within_a_sphere_μB": 2.04}, "structure": {"cell": {"a": 14.559, "b": 4.025, "c": 7.553, "beta": 113.47}, "sites": [["Na", "4i", 0.1326, 0, 0.5678], ["Cu", "4i", 0.3138, 0, 0.0059], ["U", "2a", 0, 0, 0], ["Se", "4i", 0.2106, 0, 0.2045], ["Se", "4i", 0.4845, 0, 0.2539]], "relaxed_in": "r²SCAN", "starting_structure": "a calculated one, made by putting other elements into a structure from the Materials Project or the Crystallography Open Database and relaxing it with the learned potential PET-OMat"}, "ground_state": {"method": "r²SCAN", "program": "dft", "energy_above_hull_meV_per_atom": 3, "magnetic_order": "antiferromagnetic"}, "notes_on_the_results": {"notes": ["In the calculated order, spins are parallel out to 4.02 Å, and opposed in all of the U–U pairs at 7.55 Å and in none at 8.05 Å. The real crystal's pattern can be another.", "It isn't an altermagnet, since a translation takes one spin's atoms to the other's, which makes the two spins' bands the same at every k-point. None of the orders that were searched is one."]}}